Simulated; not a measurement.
{"formula": "Ge2BrCl3", "space_group": "C2/m", "property": "refractive index and optical absorption", "method": {"name": "r²SCAN+rVV10 by independent particles, moved to HSE06's gap, without excitons, local fields, phonons or spin–orbit coupling", "program": "dft", "known_error": "In our tests on 54 crystals with direct gaps over 1.2 eV, it missed the refractive index measured below the gap by 3% on average, while Abbe numbers were about a quarter too high, and absorption near the edge was often only half the measured."}, "notes": ["Local fields would lower the index and the absorption most for light polarised perpendicular to its chains.", "The onsets share the error of HSE06's gap. In our tests on 31 oxides and halides of Zn, Cd, Ga, In, Ge, Sn or Sb, HSE06's gap was nearly always narrower than the measured one, by 0.55 eV on average.", "Coordinates of k are in the reciprocal axes of the conventional cell.", "The remaining notes are on the crystal's structure and ground state.", "The gap of a halide in r²SCAN+rVV10 is typically 25 to 35% too narrow, by our tests."], "structure": {"cell": {"a": 17.23, "b": 3.848, "c": 12.162, "beta": 122.25}, "sites": [["Ge", "4i", 0.1366, 0, 0.3753], ["Ge", "4i", 0.365, 0, 0.1232], ["Br", "4i", 0.0826, 0, 0.6986], ["Cl", "4i", 0.2175, 0, 0.088], ["Cl", "4i", 0.2855, 0, 0.4141], ["Cl", "4i", 0.4103, 0, 0.7854]], "relaxed_in": "r²SCAN+rVV10", "starting_structure": "a calculated one from the Alexandria database"}, "values": {"refractive_index_at_long_wavelengths": 2.1, "electronic_permittivity": 4.43, "refractive_index_at_589_nm": 2.19, "refractive_index_at_589_nm_by_polarisation": {"at 14° from a": 2.04, "at 46° from c": 2.24, "along b": 2.28}, "birefringence_at_long_wavelengths": 0.198, "birefringence_at_589_nm": 0.237, "abbe_number": 17, "onset_of_direct_absorption_at_1_per_μm_eV": 3.69, "onset_above_band_gap_eV": 0.26, "onset_of_direct_absorption_at_10_per_μm_eV": 4.46, "direct_absorption_at_589_nm_per_μm": 0, "efficiency_of_an_ideal_solar_cell_0.5_μm_thick_by_direct_absorption_percent": 0.6}, "ground_state": {"method": "r²SCAN+rVV10", "program": "dft", "energy_above_hull_meV_per_atom": 50, "magnetic_order": "none"}, "notes_on_the_results": {"notes": ["Every transition is moved up by 0.62 eV, which makes the least direct gap 3.43 eV, as in HSE06. That is also its band gap.", "The transition across r²SCAN+rVV10's least direct gap, at the zone-boundary point k = (1, 0, 0), is forbidden or nearly so: its Kane energy 2|p|²/m is under 0.01 eV. The first transition at that point whose mean Kane energy is 1 eV or more lies 1.10 eV higher.", "Some polarisation reaches 1 per μm at 3.64 eV, and at 4.16 eV all of them do, a spread of 0.52 eV. The first polarisation lies at 10° from c and the last along b, 90° apart.", "Up to 10 eV, the mean ε₂, smoothed by 0.1 eV, has a peak of 8.6 at 6.0 eV.", "The remaining notes are on the crystal's structure and ground state.", "Another structure of this formula, one from our own calculations in space group Pmn2_1, lies 34 meV per atom below the crystal."]}, "run_times": {"this_property": ["HSE06 single point with band energies (12 atoms, 36 k-points, bands at 4 k-points): 24 s on 16 vCPUs (Intel Xeon).", "r²SCAN+rVV10 single point with independent-particle optics (12 atoms, 54 k-points, 117 bands, k·p interpolation between the k-points): 89 s on 4 vCPUs (Intel Xeon).", "r²SCAN+rVV10 single point with independent-particle optics (12 atoms, 54 k-points, 1 k-point for the optics, 26 empty bands): 51 s on 4 vCPUs (Intel Xeon).", "Together these used 16 vCPU-minutes."]}}